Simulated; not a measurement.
{"formula": "Rb2KAgCl4", "space_group": "Cmcm", "property": "refractive index and optical absorption", "method": {"name": "r²SCAN+rVV10 by independent particles, moved to HSE06's gap, without excitons, local fields, phonons or spin–orbit coupling", "program": "dft", "known_error": "In our tests on 54 crystals with direct gaps over 1.2 eV, it missed the refractive index measured below the gap by 3% on average, while Abbe numbers were about a quarter too high, and absorption near the edge was often only half the measured."}, "notes": ["The onsets rest on HSE06's gap, which is too narrow in such halides, and leave out excitons, which lower a real edge and so take back part of that error. In our tests on five, that gap lay from 1.5 eV under the measured edge of absorption to 0.3 above it.", "The remaining notes are on the crystal's structure and ground state.", "r²SCAN+rVV10 puts Cu's and Ag's filled d levels too high, so such a compound's gap is typically 1 to 2 eV too narrow, and can close."], "structure": {"cell": {"a": 4.398, "b": 14.451, "c": 15.841}, "sites": [["Rb", "8f", 0, 0.3616, 0.056], ["K", "4c", 0, 0.1124, 0.25], ["Ag", "4c", 0, 0.8446, 0.25], ["Cl", "4a", 0, 0, 0], ["Cl", "4c", 0, 0.4431, 0.25], ["Cl", "8f", 0, 0.2822, 0.6347]], "relaxed_in": "r²SCAN+rVV10", "starting_structure": "a calculated one from the Alexandria database"}, "values": {"refractive_index_at_long_wavelengths": 1.62, "electronic_permittivity": 2.61, "refractive_index_at_589_nm": 1.64, "refractive_index_at_589_nm_by_polarisation": {"along a": 1.65, "along b": 1.64, "along c": 1.62}, "birefringence_at_long_wavelengths": 0.02, "birefringence_at_589_nm": 0.024, "abbe_number": 40, "onset_of_direct_absorption_at_1_per_μm_eV": 4.69, "onset_above_band_gap_eV": 0.07, "onset_of_direct_absorption_at_10_per_μm_eV": 5.28, "direct_absorption_at_589_nm_per_μm": 0, "efficiency_of_an_ideal_solar_cell_0.5_μm_thick_by_direct_absorption_percent": 0.0}, "ground_state": {"method": "r²SCAN+rVV10", "program": "dft", "energy_above_hull_meV_per_atom": 61, "magnetic_order": "none"}, "notes_on_the_results": {"notes": ["Every transition is moved up by 1.01 eV, which makes the least direct gap 4.62 eV, as in HSE06. That is also its band gap.", "The transition across r²SCAN+rVV10's least direct gap, at Γ, is weak: its Kane energy 2|p|²/m is 0.35 eV, as a mean over polarisations (0.00 along a, 0.00 along b and 1.1 along c). The first transition at that point whose mean Kane energy is 1 eV or more lies 0.05 eV higher.", "Some polarisation reaches 1 per μm at 4.67 eV, and at 4.82 eV all of them do, a spread of 0.15 eV. By axis, it is first reached at 4.67 eV along a, 4.82 eV along b and 4.67 eV along c.", "Up to 12 eV, the mean ε₂, smoothed by 0.1 eV, has peaks of 0.68 at 5.3 eV, 3.3 at 8.6 eV and 2.8 at 11.2 eV."]}, "run_times": {"this_property": ["HSE06 single point with band energies (16 atoms, 12 k-points, bands at 3 k-points): 37 s on 16 vCPUs (Intel Xeon).", "r²SCAN+rVV10 single point with independent-particle optics (16 atoms, 40 k-points, 20-point k-mesh for the optics, 162 bands, k·p interpolation between the k-points): 99 s on 4 vCPUs (Intel Xeon).", "r²SCAN+rVV10 single point with independent-particle optics (16 atoms, 40 k-points, 1 k-point for the optics, 42 empty bands): 51 s on 4 vCPUs (Intel Xeon).", "Together these used 20 vCPU-minutes."]}}